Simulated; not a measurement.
{"formula": "ZnO", "space_group": "F-43m", "property": "vacancy", "of": {"defect": "O vacancy", "charge": 0}, "method": {"name": "r²SCAN supercell, relaxed in a fixed cell", "program": "dft", "known_error": "In 25 pure metals the vacancy's energy was 0.3 eV from the measured one on average and up to 1.1 eV off, and O's in twelve oxides 0.8 eV and up to 1.9; no alloy or metallic compound was checked, and of magnetic compounds only two oxides, whose O vacancies were 0.3 and 0.9 eV too high."}, "notes": ["It is in a supercell of 72 atoms that repeats every 10.2 Å.", "In the compound the chemical potential of O is at most its element's, and wherever it is lower, the vacancy costs less by as much.", "Only the neutral defect was calculated, though in a crystal with a gap a charged one may cost less.", "The remaining notes are on the crystal's structure and ground state.", "A real form can lie above another if it is made at high pressure or temperature. DFT can also misrank two forms, as r²SCAN puts rutile above anatase, and hcp Co above bcc.", "The gap of an oxide of Zn, Cd, In or tetravalent Sn in r²SCAN is often half the real one."], "caution": "The crystal's structure or ground state is in some doubt; see the notes after the results.", "values": {"formation_energy_with_its_atom_put_in_its_element_eV": 4.04, "the_same_with_no_atom_moved_eV": 4.43, "element_as": "O₂ molecules", "change_of_net_moment_muB": 0.0}, "structure": {"cell": {"a": 4.553}, "sites": [["Zn", "4a", 0, 0, 0], ["O", "4c", 0.25, 0.25, 0.25]], "relaxed_in": "r²SCAN", "starting_structure": "a calculated one from the Materials Project"}, "ground_state": {"method": "r²SCAN", "program": "dft", "energy_above_hull_meV_per_atom": 9, "magnetic_order": "none"}, "notes_on_the_results": {"notes": ["Relaxing moves the nearest atoms: 4 Zn by 0.23 Å inwards on average.", "The crystal's gap in r²SCAN is 1.13 eV, and the vacancy leaves no level deep in it, and no free electrons or holes. Its filled levels lie in the valence band or near it, so any electrons that it frees lie that low, which doesn't rule out a deep donor.", "A learned potential (PET-OMat) gave DFT its first guess, and found no other low minimum by pushing the atoms around this vacancy.", "The remaining notes are on the crystal's structure and ground state.", "The crystal lies 9 meV per atom above another structure of this formula, a measured one (COD 2300450) in space group P6_3mc."]}, "run_times": {"this_property": ["The learned potential PET-OMat, relaxations of a supercell with a vacancy (71 atoms, 1 defect position): 40 s on 16 vCPUs (AMD EPYC).", "r²SCAN relaxation in a fixed cell, 2 runs (9 k-points, 4 steps): 20 s (72 atoms) and 23 s (71 atoms) on 16 vCPUs (AMD EPYC).", "r²SCAN single point, 3 runs (71 atoms): from 22 s (3×3×3 k-mesh) to 30 s (9 k-points, spin-polarised) on 16 vCPUs (AMD EPYC), summing to 76 s.", "r²SCAN single point, 3 runs: from 5 s (2 atoms, 324 k-points) to 38 s (71 atoms, 9 k-points) on 4 vCPUs (AMD EPYC), summing to 53 s.", "Together these used 46 vCPU-minutes.", "Its runs, timed or not, include those on the perfect crystal, but not any shared ones behind its element's energy."]}}